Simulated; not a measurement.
{"formula": "LaGeSbO6", "space_group": "P312", "property": "Mössbauer parameters", "of": {"nucleus": "121Sb"}, "method": {"name": "r²SCAN", "program": "dft", "known_error": "In our tests its isomer shifts missed 16 measured ones by 0.5 mm/s on average, and its quadrupole couplings missed 83 measured ones of various elements, three of them Sb's, by 10% in the median."}, "notes": ["The parameters are for atoms at rest. Velocities are for the γ ray of 37.13 keV. The coupling is eQVzz, for the ground level's tabulated quadrupole moment Q of −543 mb (Stone, IAEA, INDC(NDS)-0833, 2021).", "The isomer shift is against InSb, from the density at the nucleus by a straight line that is fitted to the measured shifts of 16 sites. In our tests that line put InSb itself at +0.47 mm/s, and not at zero. How well it ranks similar crystals hasn't been tested.", "Spin–orbit coupling is left out, which can move the gradients at and beside Sb. In our tests it moved some heavy elements' by next to nothing, and Bi's in Bi₂Se₃ by over half.", "The remaining notes are on the crystal's structure and ground state.", "The gap in r²SCAN is typically 20 to 30% too narrow, by our tests."], "structure": {"cell": {"a": 5.127, "c": 5.246}, "sites": [["La", "1a", 0, 0, 0], ["Ge", "1d", "1/3", "2/3", 0.5], ["Sb", "1f", "2/3", "1/3", 0.5], ["O", "6l", 0.0116, 0.3803, 0.2933]], "relaxed_in": "r²SCAN", "starting_structure": "a calculated one, made by putting other elements into a structure from the Materials Project or the Crystallography Open Database and relaxing it with the learned potential PET-OMat"}, "values": {"sites": {"Sb": {"isomer_shift_mm_per_s": 8.06, "quadrupole_coupling_mm_per_s": -1.65, "Vzz_1e21_V_per_m2": 3.76, "asymmetry": 0, "Vzz_axis": "along c"}}}, "ground_state": {"method": "r²SCAN", "program": "dft", "energy_above_hull_meV_per_atom": 0, "magnetic_order": "none"}, "notes_on_the_results": {"notes": ["By Löwdin's projections, Sb's valence shell holds 0.98 s and 1.76 p electrons, of which the p orbital along the axis of Vzz holds 0.59 electrons, and the two across it 0.59 each on average. These counts move charge from anions to cations, so they compare only between sites with like neighbours, and to about 0.03 electron. In our tests an imbalance of under 0.2 electron followed the gradient poorly. In a few test crystals an s electron was worth about −19 mm/s of shift, and a p electron +1."]}, "run_times": {"this_property": ["r²SCAN single point with electric field gradients (9 atoms, 448 k-points): 9 s on 4 vCPUs (AMD EPYC).", "r²SCAN single point (9 atoms, 448 k-points): 11 s on 4 vCPUs (AMD EPYC).", "Together these used 80 vCPU-seconds."]}}